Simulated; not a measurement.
{"formula": "SrAu4Al", "space_group": "Cmcm", "property": "relaxed structure and formation energy", "method": {"name": "r²SCAN", "program": "dft", "known_error": "On alloys and other crystals with few anions or none in our tests, it missed measured formation enthalpies by 0.05 eV per atom and volumes by 1.5% on average. Its competing phases and elements may have used any of our builds. Put on one zero, their energies agreed within 0.13 meV per atom in nine of ten, but about one magnetic run in fifty ended in another state."}, "notes": ["A learned potential took the relaxation's first steps, and DFT finished it. No distortion of lower symmetry was looked for, except any that an order of spins or orbitals brings, so the crystal may be unstable against one.", "The values with spin–orbit coupling rest on a further run, with no atom moved. All the others leave it out.", "The hull is built from a list of measured and predicted phases of these elements, in the same method. Most of those were relaxed by a learned potential and then loosely by DFT, which in a few left the potential's cell as it was.", "In our tests the cohesive energies of 22 transition metals missed by 0.4 eV per atom on average, and a compound carries its elements' errors in proportion.", "The states at the Fermi level are averaged over about 0.1 eV.", "A label such as Au1 counts that element's sites, in the structure's order.", "The formation energy is relative to fcc Sr (ferromagnetic in r²SCAN, unlike the real metal; the moments lower that metal by about 8 meV per Sr atom), fcc Au and fcc Al.", "Our list of phases has no other structure of this formula, so none was compared."], "values": {"formation_energy_eV_per_atom": -0.502, "energy_above_hull_meV_per_atom": 93, "cohesive_energy_eV_per_atom": 3.68, "band_gap_eV": 0.0, "states_at_fermi_level_per_eV_per_atom": 0.29, "unenhanced_sommerfeld_coefficient_mJ_per_K2_per_mol_of_atoms": 0.69, "density_g_per_cm3": 12.15, "volume_Å3_per_atom": 20.56, "magnetic_order": "none", "formation_energy_with_spin_orbit_eV_per_atom": -0.5, "band_gap_with_spin_orbit_eV": 0.0, "states_at_fermi_level_with_spin_orbit_per_eV_per_atom": 0.31, "dimensions_of_bonding": 3, "is_polar": false, "nearest_neighbours_Å": {"Au–Al": 2.52, "Au–Au": 2.77, "Sr–Au": 3.11}, "neighbours": {"Sr": "11 Au at 3.11 to 3.44 Å and 2 Al at 3.43 Å", "Au1": "8 Au (2 at 2.96, 4 at 3.05 and 2 at 3.40 Å) and 4 Sr at 3.31 Å [cuboctahedron]", "Au2": "1 Al at 2.56 Å, 8 Au (4 at 3.05 and 4 at 3.07 Å) and 3 Sr (1 at 3.11 and 2 at 3.44 Å) [cuboctahedron]", "Au3": "3 Al (1 at 2.52 and 2 at 2.74 Å), 4 Au (1 at 2.77, 1 at 2.96 and 2 at 3.07 Å) and 2 Sr at 3.17 Å", "Al": "7 Au (2 at 2.52, 1 at 2.56 and 4 at 2.74 Å) and 2 Sr at 3.43 Å"}, "lowest_mixture_of_other_formulas": [{"formula": "Sr2Au6Al3", "space_group": "R-3c", "share_of_atoms": 0.407, "formation_energy_eV_per_atom": -0.702, "structure_is_by_analogy": true}, {"formula": "SrAu5", "space_group": "P6/mmm", "share_of_atoms": 0.333, "formation_energy_eV_per_atom": -0.482, "structure_is_from": "the Materials Project"}, {"formula": "Sr2Au9Al3", "space_group": "C2/c", "share_of_atoms": 0.259, "formation_energy_eV_per_atom": -0.571, "structure_is_from": "Alexandria"}], "energy_above_that_mixture_meV_per_atom": 93}, "structure": {"cell": {"a": 4.362, "b": 16.646, "c": 6.794}, "sites": [["Sr", "4c", 0, 0.3906, 0.25], ["Au", "4a", 0, 0, 0], ["Au", "4c", 0, 0.5774, 0.25], ["Au", "8f", 0, 0.1769, 0.0458], ["Al", "4c", 0, 0.7314, 0.25]], "relaxed_in": "r²SCAN", "before_relaxation": {"source": "a calculated one from the Alexandria database", "space_group": "Cmcm", "cell": {"a": 4.442, "b": 16.733, "c": 6.819}, "sites": [["Sr", "4c", 0, 0.3894, 0.25], ["Au", "4a", 0, 0, 0], ["Au", "4c", 0, 0.5759, 0.25], ["Au", "8f", 0, 0.1774, 0.0444], ["Al", "4c", 0, 0.7294, 0.25]]}}, "notes_on_the_results": {"notes": ["No lower state came from starting with parallel spins."]}, "run_times": {"relaxation_and_ground_state": ["The learned potential PET-MAD, first guess at the structure, which DFT may not use (12 atoms): 11 s on 4 vCPUs (AMD EPYC).", "r²SCAN single point, 4 runs (12 atoms): from 23 s (160 k-points, light settings) to 1.7 min (160 k-points, spin-polarised, light settings) on 4 vCPUs (Intel Xeon), summing to 3.4 min.", "r²SCAN single point (12 atoms, 360 k-points): 22 s on 16 vCPUs (Intel Xeon).", "r²SCAN relaxation, 2 runs (12 atoms, 5 steps): 14 s (360 k-points) and 22 s (162 k-points) on 16 vCPUs.", "r²SCAN single point with band energies (12 atoms, 200 k-points, bands at 175 k-points): 17 s on 16 vCPUs (AMD EPYC).", "r²SCAN single point with density of states (12 atoms, 135 k-points, 1,080-point k-mesh for the density of states): 15 s on 16 vCPUs (AMD EPYC).", "r²SCAN+SOC single point with density of states (12 atoms, 135 k-points, 1,080-point k-mesh for the density of states): 83 s on 16 vCPUs (Intel Xeon).", "Together these used 60 vCPU-minutes."]}}